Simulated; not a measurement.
{"formula": "LiHo3Ge2O8F2", "space_group": "C2/c", "property": "band gap under pressure", "method": {"name": "r²SCAN, from cells of slightly less and more volume with the shape and atoms relaxed, at 0 K", "program": "our DFT code", "known_error": "In our tests of r²SCAN on nine mostly stiff crystals without moments, the gap's dE/d ln V was on average 1.0 eV from the measured one and its dE/dP 7 meV per GPa, though a soft crystal's error per GPa can be many times that; none of those tests used our PAW files with 4f in the core."}, "notes": ["With 4f held in the core, the band edges are those of the other electrons, and the real crystal may have a 4f level between them.", "The remaining notes are on the crystal's structure and ground state.", "Ho is calculated as trivalent, with its 4f electrons held in the core, so their moment and levels are left out. Its PAW file is pslibrary's, regenerated with an added f projector that was set by agreement with VASP.", "The gap in r²SCAN is usually too narrow, but the 4f levels that are left out, above all Pr's and Tb's, can really lie inside a wide gap, and make the real one narrower still."], "structure": {"cell": {"a": 17.533, "b": 5.04, "c": 11.574, "beta": 130.71}, "sites": [["Li", "4c", 0.25, 0.25, 0], ["Ho", "4e", 0, 0.7104, 0.25], ["Ho", "8f", 0.1212, 0.2939, 0.1496], ["Ge", "8f", 0.1455, 0.2645, 0.4901], ["O", "8f", 0.0329, 0.4229, 0.4283], ["O", "8f", 0.1321, 0.0796, 0.9756], ["O", "8f", 0.1556, 0.4313, 0.3665], ["O", "8f", 0.2285, 0.4055, 0.6712], ["F", "8f", 0.0701, 0.0929, 0.6676]], "relaxed_in": "r²SCAN", "starting_structure": "a measured one from the Crystallography Open Database"}, "values": {"gap_slope_with_pressure_meV_per_GPa": 30.4, "gap_slope_with_log_volume_eV": -3.31, "least_direct_gap_slope_with_log_volume_eV": -3.31, "hydrostatic_bulk_modulus_GPa": 109}, "ground_state": {"method": "r²SCAN", "program": "our DFT code", "energy_above_hull_meV_per_atom": 7, "band_gap_eV": 5.06, "magnetic_order_without_4f_moments": "none"}, "notes_on_the_results": {"notes": ["With 2% less and more volume (steps of 0.02 in ln V), and the shape and atoms relaxed, the pressure changes by +2.24 and −2.11 GPa, which is a bulk modulus of 109 GPa. Each 1% of volume changes a by 0.34%, b by 0.30% and c by 0.28%, and the angles too.", "The r²SCAN gap changes by +66 meV when squeezed and by −66 meV when stretched, so dE/d ln V is −3.31 eV and dE/dP is 30.4 meV per GPa.", "The gap stays direct, so the least direct gap has nearly the same slope."]}, "run_times": {"this_property": ["Our DFT code, r²SCAN relaxation in a fixed cell, 7 runs (32 atoms, 120 k-points): from 22 s (4 steps) to 55 s (5 steps) on 16 vCPUs (AMD EPYC), summing to 4.3 min.", "Our DFT code, r²SCAN single point with band energies, 3 runs (32 atoms, 24 k-points, bands at 40 k-points): 9 to 14 s each on 16 vCPUs, summing to 36 s.", "Together these used 79 vCPU-minutes."]}}